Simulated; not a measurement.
{"formula": "Er2Ni3B6", "space_group": "Cmmm", "property": "optical response and colour of a metal", "method": {"name": "r²SCAN", "program": "our DFT code", "known_error": "In our tests on 21 metals, its reflectance near 633 nm missed the measured one by 4 percentage points in the median, but by 19 to 28 in copper, TiN and AuAl₂, and in an earlier test by 38 in VN."}, "notes": ["The spectrum is that of independent particles, without local fields or spin–orbit coupling. The free electrons' damping isn't calculated, but taken as 0.1 eV. The transitions between bands are smeared by 0.1 eV, and their lifetimes, which would smooth peaks and dips, are left out.", "A reflectance is a flat surface's at normal incidence, and the colour is that of its mirror reflection in daylight. They and ε are means over polarisations. The film is free-standing and has that mean ε, and the sunlight is AM1.5G. The sphere is far smaller than the wavelength, and a value for a range is a mean over photon energy.", "These are the figures of the magnetic order that is given, and can change much with that order. The plasma energy and colour can be far off if the moments are false. The 4f electrons of Er are held in the core, so every transition from or to them is missing.", "The lowest plasmon is taken as the first energy at which ε₁ rises through zero with an ε₂ under 2, or under 5 if that zero is sharp. The strongest peak of energy loss can lie far higher. Over 8 eV ε₁ often grazes zero, so the plasmon can be many eV wide, and another zero could have counted. Its energy hasn't been tested against measurement.", "The remaining notes are on the crystal's structure and ground state.", "Er is calculated as trivalent, with its 4f electrons held in the core, so their moment and levels are left out. Its PAW file is pslibrary's, regenerated with an added f projector that was set by agreement with VASP."], "caution": "The crystal's structure or ground state is in some doubt; see the notes after the results.", "structure": {"cell": {"a": 7.652, "b": 8.588, "c": 3.433}, "sites": [["Er", "4i", 0, 0.2246, 0], ["Ni", "2c", 0.5, 0, 0.5], ["Ni", "4g", 0.2735, 0, 0], ["B", "4h", 0.1128, 0, 0.5], ["B", "8q", 0.2339, 0.3504, 0.5]], "relaxed_in": "r²SCAN", "starting_structure": "a calculated one from the Materials Project"}, "values": {"unscreened_plasma_energy_of_free_electrons_eV": 3.34, "least_unscreened_plasma_energy_over_polarisations_eV": 2.79, "polarisation_of_plasmon_and_onset": "along c", "lowest_plasmon_eV": 18.87, "interband_onset_eV": null, "reflectance_percent": {"450 nm": 48, "550 nm": 52, "633 nm": 59, "650 nm": 59}, "permittivity_at_633_nm": {"ε1": -5.2, "ε2": 19}, "interband_ε2": {"0.5 eV": 47, "0.75 eV": 36, "1 eV": 34, "1.25 eV": 35, "1.5 eV": 30, "2 eV": 18, "3 eV": 12, "5 eV": 6.1}, "plasmonic_quality_−ε1/ε2_at_633_nm": 0.27, "colour_CIELAB": {"L*": 78, "a*": 4, "b*": 5, "C*": 6}, "sunlight_absorbed_by_an_opaque_piece_percent": 43, "daylight_through_a_10_nm_film_percent": 29, "width_of_hyperbolic_range_eV": 0.0, "absorption_of_a_small_sphere_in_water_um2_per_um3": {"400 to 700 nm": 19, "700 to 1350 nm": 4.5}, "mean_interband_ε2_from_800_to_2500_nm": 36}, "ground_state": {"method": "r²SCAN", "program": "our DFT code", "energy_above_hull_meV_per_atom": 0, "magnetic_order_without_4f_moments": "ferromagnetic"}, "notes_on_the_results": {"notes": ["The free electrons' plasma energy is 3.34 eV (2.8 along a, 3.5 along b and 3.6 along c). The plasmon is given for light polarised along c, where the crystal conducts best. That polarisation's ε₁ first rises through zero at 0.70 eV, but with an ε₂ of 29 that is too damped to count as a plasmon. The lowest zero that is sharp, or has little loss, is the plasmon at 18.87 eV.", "For light polarised along c, the ε₂ of the transitions between bands is already over 1 at 0.3 eV, the lowest energy that is looked at, so no onset is given. A clear window, in which it stays under 1 just above the plasmon, is looked for only where the plasmon lies under 5 eV.", "At 633 nm, depending on the polarisation, it reflects 60% along a, 59% along b and 57% along c, a contrast of 3 points.", "The absorption of a small sphere of it in water has no strong, clear peak between 0.5 and 5 eV, but rises to 52 μm² per μm³ by 5 eV. The sphere's plasmon needs ε₁ near −3.5 and a small ε₂.", "From 0.42 eV to 1.53 eV, ε₁ is negative for one polarisation and positive for another, and that is the widest of several such stretches. But to count as hyperbolic it has to be larger in size than ε₂ in both, and no such range is 0.05 eV wide. Within that stretch it comes nearest at 1.33 eV, where ε is 8.6 + 37i along a, −6.6 + 30i along b and 0.54 + 34i along c.", "The remaining notes are on the crystal's structure and ground state.", "DFT often gives a metal weak moments, outside its 4f shells, that the real one lacks, so this one's may not be real."]}, "run_times": {"this_property": ["Our DFT code, r²SCAN single point with independent-particle optics (11 atoms, 768 k-points, 64 empty bands, spin-polarised): 25 min on 16 vCPUs (AMD EPYC)."]}}